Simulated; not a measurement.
{"formula": "CaI4", "space_group": "P-1", "property": "orbital make-up of the electronic states", "method": {"name": "r²SCAN+rVV10, with Löwdin's projections of the states", "program": "our DFT code", "known_error": "In our tests on 61 crystals, our DFT code and VASP agreed within 0.05 eV on a centre and 1 point on a share nine times in ten, but another choice of orbitals often changes a share by 10 to 60% of itself, and typically moves a centre by 0.1 eV, or by 0.3 for an early metal's d and 0.7 for a metal's p."}, "notes": ["Our DFT code projects the states on free atoms' orbitals, made orthogonal by Löwdin's method, and our own script averages over energy, so counts and shares are approximate.", "A shell's centre is the mean energy of the middle 80% of its filled states, over all its element's atoms, and its marks are the means around their 10% and 90% points. Its count includes its share of the bonds, so a formally empty shell has one too.", "Energies are from the valence-band top, and states are counted down to −17 eV. A shell may have gaps between its marks, so its centre is a mean and needn't be a level. Weight in a distant band can pull a mark far out, and the centre too.", "The shares of the highest filled and the lowest empty state are means over any states that are degenerate with them. Those within 0.3 eV can differ, since a flatter band nearby can outweigh that state.", "The rest of the states lies in shells that aren't named, such as most elements' outer s, or in no orbital, as between the atoms. Most metals' empty p shells aren't projected on, so their neighbours' counts and shares take in part of that weight.", "The empty d shell of Ca is projected on for the shares, and not for the counts.", "The d shell of Ca is wide enough to take in part of the neighbours' states, so its weight in the filled states can be too high.", "These states are calculated without spin–orbit coupling, which would split I 5p.", "The remaining notes are on the crystal's structure and ground state.", "The gap of a halide in r²SCAN+rVV10 is typically 25 to 35% too narrow, by our tests.", "With spin–orbit coupling a gap in r²SCAN+rVV10 is usually too narrow, so it needn't be nearer the real one than the gap without."], "values": {"filled_shells": {"I 5p": {"electrons_per_atom": 5.3, "centre_eV": -1.77, "lower_mark_eV": -3.8, "upper_mark_eV": -0.6}}, "shares_within_0.3_eV_of_the_valence_band_top_percent": {"I 5p": 96, "Ca 3d": 3, "the rest": 1}, "shares_within_0.3_eV_of_the_conduction_band_bottom_percent": {"I 5p": 91, "Ca 3d": 3, "the rest": 6}, "shares_of_the_highest_filled_state_percent": {"I 5p": 98, "Ca 3d": 1, "the rest": 1}, "shares_of_the_lowest_empty_state_percent": {"I 5p": 92, "Ca 3d": 2, "the rest": 5}}, "structure": {"cell": {"a": 6.138, "b": 8.536, "c": 8.606, "alpha": 106.63, "beta": 92.84, "gamma": 111.38}, "sites": [["Ca", "2i", 0.1733, 0.3261, 0.1122], ["I", "2i", 0.2396, 0.0124, 0.8434], ["I", "2i", 0.255, 0.532, 0.8564], ["I", "2i", 0.2474, 0.1563, 0.3892], ["I", "2i", 0.2921, 0.6822, 0.4167]], "relaxed_in": "r²SCAN+rVV10", "starting_structure": "a calculated one from the Open Quantum Materials Database"}, "ground_state": {"method": "r²SCAN+rVV10", "program": "our DFT code", "energy_above_hull_meV_per_atom": 33, "magnetic_order": "none"}, "run_times": {"this_property": ["Our DFT code, r²SCAN+rVV10 single point with density of states, 2 runs (10 atoms, 60 k-points, 560-point k-mesh for the density of states): 78 to 83 s each on 16 vCPUs (Intel Xeon).", "Of these, the runs added for the analysis of the shells (methods run: r²SCAN+rVV10) used 21 vCPU-minutes.", "Of these, the runs added for the analysis of the band edges (methods run: r²SCAN+rVV10) used 22 vCPU-minutes.", "A calculation may also rest on runs that weren't added for it."]}}